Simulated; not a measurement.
{"formula": "Cd2SiO4", "space_group": "Fddd", "property": "relaxed structure and ground state", "method": {"name": "vdW-DF-cx", "program": "VASP 6.6.1", "in_general": "The crystal is relaxed with density functional theory in VASP, a plane-wave PAW code, using vdW-DF-cx, a nonlocal van der Waals functional, with spin. DFT starts from a learned potential's guess (PET-MAD or PET-OMat) where that lies near the starting structure, and from the starting structure too where the guess goes far. A few collinear magnetic orders are tried wherever a moment survives, and the relaxation keeps the starting symmetry unless such an order lowers it. All this is at 0 K, for perfectly ordered crystals, without zero-point energy, spin–orbit coupling or a Hubbard U. VASP gives the energies, forces and stresses, and our own optimiser moves the atoms and the cell, with the stress corrected for the finite cutoff."}, "values": {"volume_Å3_per_atom": 12.5, "density_g_per_cm3": 6.01, "formation_energy_eV_per_atom": -1.913, "band_gap_eV": 1.61, "least_direct_gap_eV": 1.72, "magnetic_order": "none"}, "structure": {"origin_choice": 2, "cell": {"a": 6.011, "b": 9.8, "c": 11.882}, "sites": [["Cd", "16f", 0.125, 0.4415, 0.125], ["Si", "8a", 0.125, 0.125, 0.125], ["O", "32h", 0.0308, 0.2695, 0.4495]], "relaxed_in": "vdW-DF-cx", "starting_structure": "a calculated one from the Materials Project", "before_relaxation": {"space_group": "Fddd", "origin_choice": 2, "cell": {"a": 6.018, "b": 9.836, "c": 11.923}, "sites": [["Cd", "16f", 0.125, 0.4408, 0.125], ["Si", "8a", 0.125, 0.125, 0.125], ["O", "32h", 0.0307, 0.2712, 0.4487]]}}, "notes_on_the_results": {"notes": ["Relaxed Cd₂SiO₄: space group Fddd, 14 atoms in the primitive cell, 12.50 Å³ per atom, 6.01 g/cm³", "Neighbours: Cd has 6 O (2 at 2.19, 2 at 2.38 and 2 at 2.44 Å) [distorted CdO₆ trigonal prism]. Si has 4 O at 1.65 Å [SiO₄ tetrahedron, angles 103 to 115°]. O has 1 Si at 1.65 Å and 3 Cd (1 at 2.19, 1 at 2.38 and 1 at 2.44 Å). The shortest Cd–Si distance is 3.10 Å and Cd–Cd 3.28 Å.", "Formation energy: −1.913 eV per atom, from hcp Cd (space group P6_3/mmc), Si (space group Fd-3m) and O₂ molecules.", "Magnetism: no moments survive from a start with parallel spins.", "Band gap (vdW-DF-cx): 1.61 eV, indirect, from a point near k = (0, 0, 0.67) to Γ. The least direct gap is 1.72 eV, at Γ. Here k is in the reciprocal axes of the conventional cell."]}, "run_times": {"this_calculation": ["VASP, vdW-DF-cx single point, 2 runs (14 atoms): 56 s (32 k-points, spin-polarised, light settings) and 80 s (108 k-points) on 16 vCPUs (AMD EPYC).", "The learned potential PET-OMat, finite-difference Hessian to precondition DFT's relaxation (14 atoms): 13 s on 4 vCPUs (AMD EPYC).", "VASP, vdW-DF-cx relaxation (14 atoms, 32 k-points, 3 steps): 2.7 min on 16 vCPUs (AMD EPYC).", "VASP, vdW-DF-cx single point with band energies (14 atoms, 63 k-points, bands at 118 k-points): 2.6 min on 16 vCPUs (AMD EPYC).", "Together these used 2.0 vCPU-hours."]}}